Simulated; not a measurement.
{"formula": "LaScAs", "space_group": "P4/nmm", "property": "optical response and colour of a metal", "method": {"name": "r²SCAN+rVV10", "program": "dft", "known_error": "In our tests on 21 metals, its reflectance near 633 nm missed the measured one by 4 percentage points in the median, but by 19 to 28 in copper, TiN and AuAl₂, and in an earlier test by 38 in VN."}, "notes": ["The spectrum is that of independent particles, without local fields or spin–orbit coupling. The free electrons' damping isn't calculated, but taken as 0.1 eV. The transitions between bands are smeared by 0.1 eV, and their lifetimes, which would smooth peaks and dips, are left out.", "A reflectance is a flat surface's at normal incidence, and the colour is that of its mirror reflection in daylight. They and ε are means over polarisations. The film is free-standing and has that mean ε, and the sunlight is AM1.5G. The sphere is far smaller than the wavelength, and a value for a range is a mean over photon energy. The dip is the lowest clear local minimum from 390 to 750 nm, and its place is only rough.", "These are the figures of the magnetic order that is given, and can change much with that order. The plasma energy and colour can be far off if the moments are false. r²SCAN+rVV10 misplaces the f levels of La, so the transitions from or to them are unreliable.", "The lowest plasmon is taken as the first energy at which ε₁ rises through zero with an ε₂ under 2, or under 5 if that zero is sharp. The strongest peak of energy loss can lie far higher. Over 8 eV ε₁ often grazes zero, so the plasmon can be many eV wide, and another zero could have counted. Its energy hasn't been tested against measurement.", "The remaining notes are on the crystal's structure and ground state.", "r²SCAN+rVV10 can give a metal moments that are too large, or that the real one lacks, and can choose the wrong order."], "caution": "The crystal's structure or ground state is in some doubt; see the notes after the results.", "structure": {"origin_choice": 2, "cell": {"a": 4.216, "c": 8.372}, "sites": [["La", "2c", 0.25, 0.25, 0.354], ["Sc", "2a", 0.75, 0.25, 0], ["As", "2c", 0.25, 0.25, 0.7671]], "relaxed_in": "r²SCAN+rVV10", "starting_structure": "a calculated one from the Alexandria database"}, "values": {"unscreened_plasma_energy_of_free_electrons_eV": 2.23, "least_unscreened_plasma_energy_over_polarisations_eV": 1.95, "polarisation_of_plasmon_and_onset": "across c", "lowest_plasmon_eV": 14.13, "interband_onset_eV": null, "reflectance_percent": {"450 nm": 32, "550 nm": 38, "633 nm": 40, "650 nm": 40}, "permittivity_at_633_nm": {"ε1": 4.9, "ε2": 11}, "dip_in_reflectance": {"wavelength_nm": 470, "reflectance_percent": 32}, "interband_ε2": {"0.5 eV": 25, "0.75 eV": 29, "1 eV": 21, "1.25 eV": 15, "1.5 eV": 13, "2 eV": 11, "3 eV": 10, "5 eV": 8.8}, "colour_CIELAB": {"L*": 68, "a*": 1, "b*": 7, "C*": 7}, "sunlight_absorbed_by_an_opaque_piece_percent": 57, "daylight_through_a_10_nm_film_percent": 40, "width_of_hyperbolic_range_eV": 0.0, "absorption_of_a_small_sphere_in_water_um2_per_um3": {"400 to 700 nm": 15, "700 to 1350 nm": 7.7}, "mean_interband_ε2_from_800_to_2500_nm": 21}, "ground_state": {"method": "r²SCAN+rVV10", "program": "dft", "energy_above_hull_meV_per_atom": 33, "magnetic_order": "ferromagnetic", "kind_of_order_is_decided_in_this_method": false}, "notes_on_the_results": {"notes": ["The free electrons' plasma energy is 2.23 eV (2.4 across c and 1.9 along c). The plasmon is given for light polarised across c, where the crystal conducts best. That polarisation's ε₁ first rises through zero at 1.07 eV, but with an ε₂ of 14 that is too damped to count as a plasmon. The lowest zero that is sharp, or has little loss, is the plasmon at 14.13 eV.", "Up to 8 eV, the mean ε₂ of the transitions between bands has a local peak of 11 at 3.7 eV. For light polarised across c, the ε₂ of the transitions between bands is already over 1 at 0.3 eV, the lowest energy that is looked at, so no onset is given. A clear window, in which it stays under 1 just above the plasmon, is looked for only where the plasmon lies under 5 eV.", "At 633 nm, depending on the polarisation, it reflects 38% across c and 44% along c, a contrast of 6 points.", "Between 0.5 and 5 eV, a small sphere of it in water absorbs with its most prominent peak at 2.50 eV, where its cross-section for each volume is 19 μm² per μm³ and ε is 0.92 + 7.9i for the polarisation that absorbs most. By 5 eV that cross-section has risen further, to 52. The sphere's plasmon needs ε₁ near −3.5 and a small ε₂.", "From 4.55 eV to 5.34 eV, ε₁ is negative for one polarisation and positive for another, and that is the widest of several such stretches. But to count as hyperbolic it has to be larger in size than ε₂ in both, and no such range is 0.05 eV wide. Within that stretch it comes nearest at 4.80 eV, where ε is −1.2 + 9.1i across c and 1.3 + 8.4i along c.", "The remaining notes are on the crystal's structure and ground state.", "The magnetic order is undecided, since a rougher run with opposed spins, which are slight within the atomic spheres, ended near or below parallel spins and wasn't followed up."]}, "run_times": {"this_property": ["r²SCAN+rVV10 single point with independent-particle optics (6 atoms, 576 k-points, 116 bands, k·p interpolation between the k-points, spin-polarised): 2.8 min on 4 vCPUs (AMD EPYC)."]}}